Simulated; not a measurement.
{"formula": "TiFeNiIr", "space_group": "Pmmm", "property": "optical response and colour of a metal", "method": {"name": "r²SCAN", "program": "dft", "known_error": "In our tests on 21 metals, its reflectance near 633 nm missed the measured one by 4 percentage points in the median, but by 19 to 28 in copper, TiN and AuAl₂, and in an earlier test by 38 in VN."}, "notes": ["The spectrum is that of independent particles, without local fields or spin–orbit coupling. The free electrons' damping isn't calculated, but taken as 0.1 eV. The transitions between bands are smeared by 0.1 eV, and their lifetimes, which would smooth peaks and dips, are left out.", "A reflectance is a flat surface's at normal incidence, and the colour is that of its mirror reflection in daylight. They and ε are means over polarisations. The film is free-standing and has that mean ε, and the sunlight is AM1.5G. The sphere is far smaller than the wavelength, and a value for a range is a mean over photon energy.", "These are the figures of the magnetic order that is given, and can change much with that order. The plasma energy and colour can be far off if the moments are false.", "The lowest plasmon is taken as the first energy at which ε₁ rises through zero with an ε₂ under 2, or under 5 if that zero is sharp. The strongest peak of energy loss can lie far higher. Over 8 eV ε₁ often grazes zero, so the plasmon can be many eV wide, and another zero could have counted. Its energy hasn't been tested against measurement.", "The remaining notes are on the crystal's structure and ground state.", "r²SCAN puts the magnetic metals Cr, Fe and Co too low in energy beside many of their compounds, so one that has been made can seem unstable, most of all where that element is among its competing phases.", "r²SCAN can give a metal moments that are too large, or that the real one lacks, and can choose the wrong order."], "values": {"unscreened_plasma_energy_of_free_electrons_eV": 4.61, "least_unscreened_plasma_energy_over_polarisations_eV": 4.27, "polarisation_of_plasmon_and_onset": "along a", "lowest_plasmon_eV": 13.15, "interband_onset_eV": null, "reflectance_percent": {"450 nm": 65, "550 nm": 67, "633 nm": 64, "650 nm": 63}, "permittivity_at_633_nm": {"ε1": 19, "ε2": 49}, "interband_ε2": {"0.5 eV": 24, "0.75 eV": 24, "1 eV": 22, "1.25 eV": 24, "1.5 eV": 32, "2 eV": 51, "3 eV": 23, "5 eV": 7.7}, "colour_CIELAB": {"L*": 85, "a*": -2, "b*": 1, "C*": 2}, "sunlight_absorbed_by_an_opaque_piece_percent": 39, "daylight_through_a_10_nm_film_percent": 8, "width_of_hyperbolic_range_eV": 0.0, "absorption_of_a_small_sphere_in_water_um2_per_um3": {"400 to 700 nm": 7.7, "700 to 1350 nm": 2.8}, "mean_interband_ε2_from_800_to_2500_nm": 25}, "structure": {"cell": {"a": 3.624, "b": 3.73, "c": 3.829}, "sites": [["Ti", "1a", 0, 0, 0], ["Fe", "1g", 0, 0.5, 0.5], ["Ni", "1d", 0.5, 0, 0.5], ["Ir", "1f", 0.5, 0.5, 0]], "relaxed_in": "r²SCAN", "starting_structure": "a calculated one from the Alexandria database"}, "ground_state": {"method": "r²SCAN", "program": "dft", "energy_above_hull_meV_per_atom": 55, "magnetic_order": "ferromagnetic"}, "notes_on_the_results": {"notes": ["The free electrons' plasma energy is 4.61 eV (4.9 along a, 4.3 along b and 4.6 along c). The plasmon is given for light polarised along a, where the crystal conducts best. That polarisation's ε₁ first rises through zero at 0.80 eV, but with an ε₂ of 22 that is too damped to count as a plasmon. The lowest zero that is sharp, or has little loss, is the plasmon at 13.15 eV.", "Up to 8 eV, the mean ε₂ of the transitions between bands has a local peak of 53 at 2.1 eV. For light polarised along a, the ε₂ of the transitions between bands is already over 1 at 0.3 eV, the lowest energy that is looked at, so no onset is given. A clear window, in which it stays under 1 just above the plasmon, is looked for only where the plasmon lies under 5 eV.", "At 633 nm, depending on the polarisation, it reflects 62% along a, 64% along b and 65% along c, a contrast of 3 points.", "The absorption of a small sphere of it in water has no strong, clear peak between 0.5 and 5 eV, but rises to 62 μm² per μm³ by 5 eV. The sphere's plasmon needs ε₁ near −3.5 and a small ε₂.", "From 2.08 eV to 2.33 eV, ε₁ is negative for one polarisation and positive for another, and that is the widest of several such stretches. But to count as hyperbolic it has to be larger in size than ε₂ in both, and no such range is 0.05 eV wide. Within that stretch it comes nearest at 2.15 eV, where ε is 7.3 + 48i along a, 2.5 + 56i along b and −7.3 + 48i along c."]}, "run_times": {"this_property": ["r²SCAN single point with independent-particle optics (4 atoms, 4,056 k-points, 2,028-point k-mesh for the optics, 71 bands, k·p interpolation between the k-points, spin-polarised): 53 s on 16 vCPUs (AMD EPYC)."]}}